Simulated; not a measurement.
{"formula": "Rb3CeP2Se8", "space_group": "P2_1/c", "property": "orbital make-up of the electronic states", "method": {"name": "r²SCAN+rVV10, with Löwdin's projections of the states", "program": "our DFT code", "known_error": "In our tests on 61 crystals, our DFT code and VASP agreed within 0.05 eV on a centre and 1 point on a share nine times in ten, but another choice of orbitals often changes a share by 10 to 60% of itself, and typically moves a centre by 0.1 eV, or by 0.3 for an early metal's d and 0.7 for a metal's p."}, "notes": ["Our DFT code projects the states on free atoms' orbitals, made orthogonal by Löwdin's method, and our own script averages over energy, so counts and shares are approximate.", "A shell's centre is the mean energy of the middle 80% of its filled states, over all its element's atoms, and its marks are the means around their 10% and 90% points. Its count includes its share of the bonds, so a formally empty shell has one too.", "Energies are from the valence-band top, and states are counted down to −12 eV, or −17 for Rb 4p, Ce 5d, P 3p and Se 4p. A shell may have gaps between its marks, so its centre is a mean and needn't be a level. Weight in a distant band can pull a mark far out, and the centre too.", "The shares of the highest filled and the lowest empty state are means over any states that are degenerate with them. Those within 0.3 eV can differ, since a flatter band nearby can outweigh that state.", "The rest of the states lies in shells that aren't named, such as most elements' outer s, or in no orbital, as between the atoms. Most metals' empty p shells aren't projected on, so their neighbours' counts and shares take in part of that weight.", "The d shell of Ce is wide enough to take in part of the neighbours' states, so its weight in the filled states can be too high.", "These states are calculated without spin–orbit coupling, which would split Ce 4f, Rb 4p and Se 4p.", "The remaining notes are on the crystal's structure and ground state.", "r²SCAN leaves the 4f electron of trivalent Ce at the Fermi level, which can make an insulator a metal. A partly filled 4f shell has several states in r²SCAN, and a calculation can end in one that is up to 0.1 eV per atom above the lowest.", "r²SCAN+rVV10 can choose the wrong magnetic order, or give one to a crystal that really has none."], "caution": "The crystal's structure or ground state is in some doubt; see the notes after the results.", "values": {"filled_shells": {"Rb 4p": {"electrons_per_atom": 6.0, "centre_eV": -11.2, "lower_mark_eV": -11.4, "upper_mark_eV": -10.9}, "Ce 5d": {"electrons_per_atom": 1.8, "centre_eV": null, "lower_mark_eV": null, "upper_mark_eV": -1.4}, "Ce 4f": {"electrons_per_atom": 1.2, "centre_eV": -0.17, "lower_mark_eV": -1.7, "upper_mark_eV": 0.0}, "P 3p": {"electrons_per_atom": 2.9, "centre_eV": null, "lower_mark_eV": null, "upper_mark_eV": -4.8}, "Se 4p": {"electrons_per_atom": 4.6, "centre_eV": -2.64, "lower_mark_eV": -5.9, "upper_mark_eV": -1.2}}, "shares_within_0.3_eV_of_the_valence_band_top_percent": {"Ce 4f": 96, "Se 4p": 2, "Ce 5d": 1, "the rest": 1}, "shares_within_0.3_eV_of_the_conduction_band_bottom_percent": {"Ce 4f": 91, "Se 4p": 4, "Ce 5d": 1, "the rest": 3}, "shares_of_the_highest_filled_state_percent": {"Ce 4f": 95, "Se 4p": 3, "Ce 5d": 1, "the rest": 1}, "shares_of_the_lowest_empty_state_percent": {"Ce 4f": 64, "Se 4p": 17, "Ce 5d": 4, "P 3p": 1, "the rest": 14}}, "structure": {"cell": {"a": 9.513, "b": 18.127, "c": 10.016, "beta": 89.34}, "sites": [["Rb", "4e", 0.0995, 0.2089, 0.141], ["Rb", "4e", 0.2352, 0.0315, 0.5182], ["Rb", "4e", 0.3969, 0.7036, 0.858], ["Ce", "4e", 0.2755, 0.5129, 0.4705], ["P", "4e", 0.0273, 0.5991, 0.7237], ["P", "4e", 0.4962, 0.1054, 0.243], ["Se", "4e", 0.0409, 0.0217, 0.1813], ["Se", "4e", 0.0732, 0.6272, 0.9294], ["Se", "4e", 0.1734, 0.6567, 0.5869], ["Se", "4e", 0.1907, 0.1298, 0.8286], ["Se", "4e", 0.277, 0.6177, 0.2269], ["Se", "4e", 0.3757, 0.182, 0.3652], ["Se", "4e", 0.4511, 0.5149, 0.7505], ["Se", "4e", 0.4627, 0.1257, 0.0268]], "relaxed_in": "r²SCAN+rVV10", "starting_structure": "a calculated one from the Materials Project"}, "ground_state": {"method": "r²SCAN+rVV10", "program": "our DFT code", "energy_above_hull_meV_per_atom": 0, "magnetic_order": "antiferromagnetic", "kind_of_order_is_decided_in_this_method": false}, "notes_on_the_results": {"notes": ["Part of Ce 5d lies far down, among the s bands, which pull its lower mark down to −11.6 eV, and can pull its centre too, which comes out at −3.45 eV, so neither is given as a value.", "Part of P 3p lies far down, among the s bands, which pull its lower mark down to −13.4 eV, and can pull its centre too, which comes out at −7.20 eV, so neither is given as a value.", "The highest energy at which Rb 4p holds most of the states is −10.84 eV, and the next band begins 1.25 eV above that.", "The remaining notes are on the crystal's structure and ground state.", "The magnetic order is undecided, since the lowest states are too close to rank with confidence.", "Beside the open 4f shell of trivalent Ce, the gap in r²SCAN+rVV10 usually opens at the 4f levels, and one of this size was typically a third of HSE06's in our tests."]}, "run_times": {"this_property": ["Our DFT code, r²SCAN+rVV10 single point with density of states, with its SCF unconverged (56 atoms, 3×3×3 k-mesh, 108-point k-mesh for the density of states, spin-polarised): 34 min on 16 vCPUs (AMD EPYC).", "Our DFT code, r²SCAN+rVV10 single point with density of states (56 atoms, 3×3×3 k-mesh, 108-point k-mesh for the density of states, spin-polarised): 2.1 h on 32 vCPUs (Intel Xeon).", "Together these used 78 vCPU-hours."]}}